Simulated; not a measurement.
{"material": "amorphous SiO₂/largely crystalline HfO₂ with an oxide layer of 75% Y and 25% Gd", "family": "dipole layers between amorphous silica and largely crystalline hafnia", "design": {"dopant": "Y", "codopant": "Gd", "share": 25}, "added_cations_1e14_per_cm2": {"Gd": 1.81, "Y": 5.44}, "method": "Learned potentials made this structure. NEP89 quenched the two films, and PET-MAD relaxed them, and then, with every mass set to 25 u, melted the middle of the stack at 5000 K, held it at 3200 K for 4.5 ps, cooled it to 1400 K in 9 ps and then to 100 K, and relaxed it. r²SCAN in VASP at 420 eV (PAW, Γ point, dipole correction) then relaxed it for up to 12 steps, towards 0.12 eV/Å. Atoms tagged 0 stayed where the potentials put them, and those tagged 2 moved as one body. A threshold shift is the vacuum step of a blank, which is the same stack with a layer of HfO₂, less this stack's. The learned potential is poor for open 4f shells, so it melted Y in place of Gd, and only the DFT relaxation tells the two apart. There Gd is trivalent, with its 4f electrons held in the core, so their levels are left out of the gap. Our DFT code has no PAW file of Eu, Gd or Yb with 4f in the core, so VASP calculated these cells. The undoped ones are our DFT code's.", "check_against_measurements": "This method missed its check: for six elements, differences between mean shifts were 0.32 V off, where 0.25 was allowed and predicting no change gives 0.44. That supports a large change's direction, and not its size. The other quantities are unchecked. Measured with Gd alone, in other stacks: about −0.35 V from a cap of unknown dose, though +0.11 V without the gate's silicon overlayer (Caraveo-Frescas et al., Applied Physics Letters, 2012). Measured with Y alone, in other stacks: −0.14 V for 0.1 nm of its oxide, and −0.22 V for 0.7 nm (Zheng et al., IEEE Transactions on Electron Devices, 2022).", "limits": "There is no silicon channel, gate metal or fixed charge, and the layer was put at the interface by hand. The potentials have no explicit long-range electrostatics. PET-MAD's energies favour large dipoles more than r²SCAN's do, so it probably exaggerates differences between layers. The slab's free faces can set its gap. The melt's height is fixed by an assumed volume for each oxide, which the added thickness mostly repeats.", "note": "This is one small glass. Its step scatters from glass to glass by 0.6 to 1.2 V, depending on the layer, so only the mean of many is a prediction. A state's shares are of its weight inside VASP's PAW spheres, and another division would give other shares.", "zero_of_the_shifts": "The blank only adds HfO₂ to HfO₂, which should shift nothing, yet its vacuum step lies 0.26 ± 0.05 V from that of the stack with no layer, for an unknown cause. So the zero of these shifts is unsure by about that much, and those from the blank were mostly more negative than the measured ones.", "threshold_shift_of_all_cells_V": {"mean": -0.417, "standard_error": 0.066, "cells": 128, "mean_from_the_stack_with_no_layer": -0.152}, "r2SCAN": {"vacuum_step_hafnia_less_silica_eV": -1.489, "slab_gap_eV": 4.104, "highest_filled_state_shares": {"Si": 0.0, "O": 0.93, "Hf": 0.0, "Y": 0.04, "Gd": 0.02}, "lowest_empty_state_shares": {"Si": 0.0, "O": 0.15, "Hf": 0.85, "Y": 0.0, "Gd": 0.0}, "threshold_shift_V": 0.222, "largest_force_left_eV_per_angstrom": 0.089, "dopants": {"Gd": {"effective_coordination_number": 4.53, "oxygen_bond_angstrom": 2.248, "share_of_its_oxygens_on_Si": 0.9, "share_of_its_oxygens_on_Hf": 0.1}, "Y": {"effective_coordination_number": 5.65, "oxygen_bond_angstrom": 2.271, "share_of_its_oxygens_on_Si": 0.55, "share_of_its_oxygens_on_Hf": 0.59}}, "Si_O_Si_bridges": 37, "oxygens_on_one_Si": 22, "O_O_bonds": 0}, "structure_from_the_learned_potentials": {"cell_angstrom": [10.5, 10.5, 29.0], "elements": "Si O Si O O O O O O Si O O Si O O O Si O O O Si O O O Si O O O O O Si O Si Si Si Si Si Si O O O O O Si Si O O O Si O O Si O Si Si O O Si O Si O O O O Si O O O O O Si O O O O Hf O O O O Hf O O Hf O Hf Hf O O O O O Hf O Hf O Hf O Hf Hf Hf O Hf O Hf O Hf O Hf O O Hf O O Hf O Hf O O O O O O Hf Hf Hf Hf O O O O Hf O O O O O O O O O Hf O O O O O Y Y O O O O Y O O Gd O O Y Y O Y Gd", "tags": "11010110011110111000000011111010111100011100100100101001100110111001000112222112122212121111211211121212221122211211221112111221122222221111221211111111111111111111", "positions_angstrom": [[8.545, 0.348, 16.408], [7.65, 0.199, 11.966], [9.562, 9.841, 6.422], [9.969, 5.664, 14.35], [8.583, 8.67, 5.814], [9.784, 0.066, 15.457], [10.463, 7.867, 12.021], [3.155, 3.699, 7.977], [9.185, 4.072, 5.717], [4.875, 4.574, 15.744], [2.764, 10.492, 10.105], [10.189, 10.413, 11.256], [7.595, 8.126, 9.63], [2.905, 9.26, 7.709], [3.797, 8.09, 9.877], [6.215, 3.101, 10.182], [2.636, 9.125, 9.311], [1.441, 1.63, 7.412], [7.373, 2.01, 5.896], [2.531, 6.176, 7.427], [7.741, 3.559, 6.348], [5.068, 5.57, 7.706], [2.299, 7.861, 5.486], [6.284, 1.317, 8.168], [6.21, 10.12, 11.493], [1.486, 2.938, 9.796], [9.082, 8.677, 9.812], [3.817, 3.1, 11.242], [7.046, 7.273, 12.935], [8.574, 0.166, 7.438], [6.923, 6.214, 11.742], [7.752, 3.458, 8.004], [3.792, 6.797, 10.873], [7.15, 2.391, 9.073], [5.294, 2.45, 11.349], [8.898, 0.961, 11.219], [7.122, 0.737, 6.911], [2.515, 6.272, 5.809], [0.587, 4.054, 7.432], [5.131, 6.087, 15.317], [5.208, 0.839, 10.987], [3.367, 5.58, 9.852], [2.121, 0.061, 5.508], [1.067, 1.28, 5.844], [9.953, 4.41, 15.404], [4.037, 5.784, 5.332], [10.129, 0.573, 5.509], [1.159, 8.555, 9.754], [3.575, 5.255, 8.261], [0.416, 9.106, 6.933], [5.915, 2.385, 12.842], [7.108, 8.424, 6.512], [2.427, 5.948, 14.697], [5.492, 5.781, 6.146], [1.964, 9.177, 6.383], [6.49, 9.124, 10.269], [5.22, 6.266, 11.543], [1.657, 3.068, 8.149], [7.347, 8.009, 8.072], [2.17, 3.004, 11.304], [7.49, 6.67, 10.287], [6.373, 9.893, 6.353], [1.472, 4.194, 12.183], [9.439, 2.129, 12.168], [10.388, 8.814, 10.74], [0.985, 2.749, 5.134], [1.237, 5.369, 5.261], [8.367, 1.605, 9.83], [6.233, 7.219, 5.88], [6.572, 4.59, 5.82], [0.334, 4.105, 5.832], [7.632, 4.824, 12.07], [7.839, 9.589, 19.843], [2.36, 8.261, 22.045], [0.597, 3.327, 23.86], [4.108, 7.147, 22.332], [5.854, 5.74, 21.846], [0.366, 9.773, 19.25], [3.737, 4.714, 16.9], [7.613, 0.52, 23.797], [6.006, 0.376, 19.696], [4.104, 3.331, 23.858], [0.603, 0.518, 23.803], [4.102, 1.896, 22.334], [1.325, 8.132, 16.066], [0.608, 7.144, 22.338], [9.511, 5.813, 19.675], [7.6, 3.33, 23.856], [5.961, 6.729, 18.016], [0.497, 1.684, 20.12], [9.036, 1.349, 17.773], [3.876, 8.459, 15.356], [9.351, 4.48, 23.433], [6.052, 1.564, 18.088], [5.659, 5.761, 19.695], [2.347, 0.484, 21.848], [7.528, 3.041, 17.756], [4.09, 1.267, 20.038], [5.748, 1.969, 14.772], [2.35, 4.479, 23.434], [0.762, 8.202, 18.035], [5.852, 3.012, 22.038], [9.263, 0.459, 19.777], [4.101, 5.771, 23.8], [0.598, 1.894, 22.331], [4.115, 8.579, 23.86], [7.234, 8.213, 18.409], [0.66, 7.086, 20.196], [5.854, 4.481, 23.428], [7.608, 8.58, 23.858], [5.859, 8.264, 22.037], [3.204, 6.817, 16.258], [8.901, 4.049, 18.924], [9.352, 5.74, 21.853], [2.418, 5.823, 19.811], [4.308, 3.575, 14.576], [9.362, 9.732, 23.429], [9.362, 8.262, 22.045], [2.388, 9.918, 17.748], [2.272, 2.1, 18.226], [7.657, 1.684, 20.203], [0.613, 8.576, 23.866], [4.389, 0.667, 15.144], [2.673, 10.196, 15.696], [2.159, 0.575, 19.447], [7.604, 1.896, 22.327], [5.861, 9.729, 23.428], [7.586, 6.732, 20.113], [1.8, 9.706, 13.804], [5.856, 0.487, 21.846], [7.6, 5.772, 23.805], [7.608, 7.147, 22.333], [4.105, 0.52, 23.802], [2.35, 3.008, 22.048], [9.357, 0.486, 21.842], [2.345, 5.736, 21.85], [0.811, 4.676, 19.417], [5.578, 9.258, 18.757], [4.096, 6.992, 20.277], [2.323, 6.924, 18.108], [0.602, 5.769, 23.81], [2.36, 9.729, 23.434], [7.445, 1.319, 15.675], [9.351, 3.014, 22.04], [3.056, 7.343, 12.24], [6.034, 3.53, 16.248], [1.815, 1.509, 15.264], [2.098, 3.667, 14.516], [0.324, 3.103, 18.083], [9.467, 7.22, 18.171], [10.276, 3.195, 14.302], [3.891, 4.488, 19.769], [7.964, 9.489, 17.034], [1.071, 7.467, 13.821], [1.982, 1.722, 12.328], [6.25, 4.049, 18.879], [9.648, 4.308, 12.457], [8.726, 3.968, 16.329], [5.251, 9.521, 12.647], [0.24, 0.984, 13.77], [4.308, 2.944, 18.365], [0.81, 4.342, 16.318], [5.041, 7.52, 13.606], [3.183, 10.345, 12.123]]}, "structure_after_r2SCAN": {"cell_angstrom": [10.5, 10.5, 29.0], "elements": "Si O Si O O O O O O Si O O Si O O O Si O O O Si O O O Si O O O O O Si O Si Si Si Si Si Si O O O O O Si Si O O O Si O O Si O Si Si O O Si O Si O O O O Si O O O O O Si O O O O Hf O O O O Hf O O Hf O Hf Hf O O O O O Hf O Hf O Hf O Hf Hf Hf O Hf O Hf O Hf O Hf O O Hf O O Hf O Hf O O O O O O Hf Hf Hf Hf O O O O Hf O O O O O O O O O Hf O O O O O Y Y O O O O Y O O Gd O O Y Y O Y Gd", "tags": "11010110011110111000000011111010111100011100100100101001100110111001000112222112122212121111211211121212221122211211221112111221122222221111221211111111111111111111", "positions_angstrom": [[8.564, 0.493, 16.275], [7.78, 0.28, 11.963], [9.562, 9.841, 6.422], [9.998, 5.76, 14.212], [8.583, 8.67, 5.814], [9.839, 0.182, 15.384], [10.482, 7.85, 11.941], [3.155, 3.699, 7.977], [9.185, 4.072, 5.717], [4.892, 4.673, 15.631], [2.865, 10.519, 10.101], [10.252, 10.412, 11.143], [7.693, 8.109, 9.612], [2.905, 9.26, 7.709], [3.93, 8.116, 9.798], [6.285, 3.147, 10.164], [2.737, 9.15, 9.309], [1.441, 1.63, 7.412], [7.373, 2.01, 5.896], [2.531, 6.176, 7.427], [7.741, 3.559, 6.348], [5.068, 5.57, 7.706], [2.299, 7.861, 5.486], [6.284, 1.317, 8.168], [6.351, 10.181, 11.48], [1.472, 2.946, 9.784], [9.207, 8.617, 9.683], [3.857, 3.076, 11.099], [7.116, 7.304, 12.904], [8.574, 0.166, 7.438], [6.971, 6.224, 11.731], [7.752, 3.458, 8.004], [3.866, 6.854, 10.828], [7.166, 2.383, 9.055], [5.335, 2.456, 11.274], [9.004, 0.998, 11.134], [7.122, 0.737, 6.911], [2.515, 6.272, 5.809], [0.587, 4.054, 7.432], [5.152, 6.182, 15.203], [5.35, 0.854, 10.883], [3.383, 5.62, 9.848], [2.121, 0.061, 5.508], [1.067, 1.28, 5.844], [9.942, 4.509, 15.265], [4.037, 5.784, 5.332], [10.129, 0.573, 5.509], [1.283, 8.551, 9.758], [3.575, 5.255, 8.261], [0.416, 9.106, 6.933], [5.882, 2.395, 12.79], [7.108, 8.424, 6.512], [2.433, 6.048, 14.6], [5.492, 5.781, 6.146], [1.964, 9.177, 6.383], [6.65, 9.131, 10.308], [5.282, 6.311, 11.5], [1.657, 3.068, 8.149], [7.347, 8.009, 8.072], [2.222, 3.03, 11.255], [7.59, 6.658, 10.288], [6.373, 9.893, 6.353], [1.586, 4.26, 12.12], [9.587, 2.204, 12.003], [10.465, 8.812, 10.666], [0.985, 2.749, 5.134], [1.237, 5.369, 5.261], [8.397, 1.576, 9.755], [6.233, 7.219, 5.88], [6.572, 4.59, 5.82], [0.334, 4.105, 5.832], [7.618, 4.814, 12.091], [7.88, 9.789, 19.68], [2.396, 8.477, 21.864], [0.632, 3.544, 23.68], [4.144, 7.364, 22.151], [5.89, 5.957, 21.666], [0.397, 9.964, 19.154], [3.745, 4.845, 16.781], [7.649, 0.737, 23.616], [6.054, 0.558, 19.544], [4.14, 3.548, 23.678], [0.639, 0.735, 23.622], [4.138, 2.113, 22.153], [1.366, 8.254, 15.991], [0.644, 7.361, 22.158], [9.548, 6.011, 19.509], [7.636, 3.547, 23.676], [6.005, 6.907, 17.859], [0.526, 1.881, 19.972], [9.044, 1.498, 17.632], [3.886, 8.571, 15.243], [9.387, 4.696, 23.253], [6.085, 1.726, 17.94], [5.689, 5.952, 19.535], [2.383, 0.7, 21.668], [7.554, 3.216, 17.664], [4.13, 1.452, 19.892], [5.739, 2.045, 14.713], [2.386, 4.696, 23.253], [0.832, 8.374, 17.965], [5.888, 3.228, 21.858], [9.299, 0.641, 19.618], [4.137, 5.988, 23.619], [0.634, 2.11, 22.151], [4.151, 8.796, 23.68], [7.263, 8.395, 18.266], [0.715, 7.294, 20.02], [5.889, 4.698, 23.247], [7.644, 8.796, 23.677], [5.895, 8.48, 21.856], [3.228, 6.93, 16.137], [8.93, 4.261, 18.78], [9.387, 5.956, 21.672], [2.465, 5.988, 19.657], [4.313, 3.654, 14.49], [9.397, 9.949, 23.249], [9.398, 8.478, 21.864], [2.392, 10.05, 17.667], [2.304, 2.252, 18.094], [7.7, 1.892, 20.027], [0.649, 8.793, 23.685], [4.373, 0.756, 15.066], [2.658, 10.291, 15.613], [2.185, 0.759, 19.327], [7.64, 2.112, 22.147], [5.897, 9.946, 23.248], [7.618, 6.934, 19.953], [1.782, 9.792, 13.751], [5.892, 0.704, 21.666], [7.635, 5.989, 23.625], [7.644, 7.364, 22.152], [4.141, 0.737, 23.621], [2.386, 3.224, 21.868], [9.393, 0.703, 21.661], [2.381, 5.952, 21.67], [0.834, 4.886, 19.26], [5.618, 9.428, 18.641], [4.124, 7.18, 20.112], [2.388, 7.083, 17.979], [0.638, 5.985, 23.63], [2.396, 9.946, 23.253], [7.47, 1.428, 15.508], [9.386, 3.231, 21.859], [3.152, 7.488, 12.174], [6.04, 3.634, 16.157], [1.834, 1.602, 15.186], [2.11, 3.759, 14.401], [0.355, 3.27, 17.97], [9.518, 7.42, 18.036], [10.275, 3.289, 14.178], [3.93, 4.676, 19.622], [7.949, 9.636, 16.876], [1.063, 7.553, 13.764], [2.046, 1.779, 12.308], [6.274, 4.237, 18.745], [9.716, 4.418, 12.29], [8.705, 4.094, 16.189], [5.392, 9.631, 12.654], [0.271, 1.071, 13.681], [4.341, 3.107, 18.232], [0.801, 4.447, 16.181], [5.123, 7.63, 13.547], [3.277, 10.386, 12.146]]}, "run_times": ["melt and quench of 2 cells with the learned potential PET-MAD, 64 runs (164 atoms): 2,762 to 4,802 s each on 4 vCPUs (AMD EPYC, Intel Xeon).", "r²SCAN relaxation in VASP, 128 runs (164 atoms): 996 to 7,577 s each on 16 vCPUs (AMD EPYC, Intel Xeon).", "HSE06 single point in VASP, 4 runs (164 atoms): 1,537 to 2,194 s each on 16 vCPUs (AMD EPYC, Intel Xeon)."]}